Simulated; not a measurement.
{"formula": "Ca3CuIrO6", "space_group": "C2/c", "property": "magnetic ordering temperature, exchange couplings and magnons", "method": {"name": "r²SCAN fit to collinear orders' energies, with a classical Monte Carlo", "program": "The DFT code and UppASD 6.0.2", "known_error": "On insulators in our tests, it came within a quarter of the measured ordering temperature for 8 of 17, and was mostly too high."}, "notes": ["The couplings are from the energies of collinear orders, with the relaxed crystal held. 23 runs were made, in cells of up to 44 atoms. The k-meshes have 40 to 80 points.", "The Curie–Weiss temperature is much rougher than an ordering temperature, and can have the wrong sign where couplings compete.", "With the same couplings, quantum spins S would have mean-field and Curie–Weiss temperatures (S + 1)/S times as large as these classical ones.", "The values leave out spin–orbit coupling.", "The remaining notes are on the crystal's structure and ground state.", "r²SCAN binds monovalent Cu in oxides too weakly against divalent Cu and the metal, by about 0.1 eV for each Cu atom in our test against measurement. So it makes Cu₂O unstable against CuO and Cu, though the real one is stable.", "The ground state's two gaps alone don't show whether spin–orbit coupling has inverted the bands.", "With spin–orbit coupling a gap in r²SCAN is usually too narrow, unless the bands are inverted, so it needn't be nearer the real one than the gap without.", "The magnetic orders were compared without spin–orbit coupling, which is strong on Ir, and can change which is lowest.", "r²SCAN can choose the wrong magnetic order, or give one to a crystal that really has none."], "caution": "Some of these results are doubtful; see the notes after them.", "structure": {"cell": {"a": 8.982, "b": 9.308, "c": 6.458, "beta": 89.89}, "sites": [["Ca", "4e", 0, 0.0994, 0.25], ["Ca", "8f", 0.1887, 0.4228, 0.3775], ["Cu", "4e", 0, 0.6836, 0.25], ["Ir", "4c", 0.25, 0.25, 0], ["O", "8f", 0.054, 0.3481, 0.0426], ["O", "8f", 0.1427, 0.0685, 0.934], ["O", "8f", 0.2154, 0.3183, 0.7055]], "relaxed_in": "r²SCAN", "starting_structure": "a measured one from the Crystallography Open Database"}, "values": {"neel_temperature_K": null}, "ground_state": {"method": "r²SCAN", "program": "dft", "energy_above_hull_meV_per_atom": 38, "magnetic_order": "antiferromagnetic"}, "notes_on_the_results": {"notes": ["The fit is too poor for any of the figures below to be given as a value. Such a misfit comes from couplings of more than two spins, from orbitals that are filled differently in different orders, or from longer couplings than could be fitted.", "They are fitted to E = −Σ J e·e over pairs of unit vectors, so a positive J favours parallel spins. There are 7 couplings, out to 5.7 Å, which take in those of longer bonds. Of the couplings, 5 are too small to tell from none, and taken as none. The fit misses the energies by 1.4 meV per spin, where those energies span 7.8 meV per spin. The spins are Cu 1.0 and Ir 1.0 μB, by the orders' net moments.", "The chief couplings in meV, each with the first atom's number of such neighbours and how their spins lie: Ir–Ir −2.20 (4 at 5.53 Å, opposed).", "All of one atom's couplings add up to: Cu 0.00, Ir +8.78 meV. In such a sum each counts as positive where it favours this order. In the model, parallel spins lie 4.4 meV per spin above this order, with the structure held.", "In the model this order is stable against every small turn, so no spiral, canting or other order lies lower.", "In a classical Monte Carlo (UppASD) it orders at 15 K, against 34 K in mean field. Its layers or chains are hardly coupled, or their couplings cancel, and a lone layer or chain of such spins never quite orders. So the Monte Carlo's figure is only an estimate: the temperature at which the order spreads across the finite sample that was simulated, or across one of its layers. Whether and where the real crystal orders would depend on its anisotropy and on quantum fluctuations, which are left out. The Curie–Weiss temperature is −17 K.", "Magnons, by UppASD's linear spin-wave theory without anisotropy: their band is 18 meV wide, and a softer mode lies below the long waves, so no speed is given for them.", "The remaining notes are on the crystal's structure and ground state.", "Without a U, the gap in r²SCAN of a compound with moments on an open d shell can be several times too narrow."]}, "run_times": {"this_property": ["r²SCAN single point, 23 runs (spin-polarised): from 16 s (22 atoms, 80 k-points) to 97 s (44 atoms, 40 k-points) on 16 vCPUs, summing to 22 min.", "UppASD, classical Heisenberg Monte Carlo temperature scan with the model's ground state and spin waves (4 spins and 4 couplings per cell, supercells of some thousands of spins): 38 s on 16 vCPUs (AMD EPYC).", "Together these used 6.0 vCPU-hours."]}}